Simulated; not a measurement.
{"series": "Crystals in P4_2/mnm with 4+8 Ga and 4 X in the primitive cell: Hall coefficients", "what_changes": "the element X, and at times its site or the structure's type", "about": "These values are gathered from the members' own records, and the series may have further members that aren't given here. A pair of members is compared in the methods that have both. The methods disagree on it if two put it in opposite orders, each by more than any stated margin, and it's otherwise too close to tell if one is within that margin. Signs are counted likewise. A percentage is null where the mean size is within the margin. Agreement between methods doesn't show that they're right.", "quantities": [{"quantity": "the mean weak-field Hall coefficient at 295 K, for equal mean free paths, in 1e-10 m³/C", "methods_and_checks": ["Plane-wave PAW DFT, on perfect crystals at zero pressure, some of which may really be disordered, or stable only at another pressure or temperature. The main method is r²SCAN. Every method takes the main one's 0 K lattice. The transport is semiclassical, and the scattering isn't calculated: all states are assumed to have equal paths. The mean is a third of the Hall tensor's trace, and is negative for electrons. Our Hall coefficients missed their lab check, which was fixed beforehand for equal paths. In 15 nonmagnetic compounds at room temperature, two of them silicides and none an aluminide, the main method's differed from the measured ones by a median 59%, with one sign wrong, and 5 of 14 elements' signs were wrong too. For equal times the compounds' differed by 57%, with no sign wrong. With the phonons' own scattering they differed by 39%, with no sign wrong, in the 14 that gave a value. Most of the measurements are of films or were read off figures, and three doubtful ones were left out. Other studies of three of our worst misses, which we looked for only afterwards, differ from those used by up to tenfold and lie nearer to ours, so these figures may overstate our errors up to twofold."], "members": [{"member": "CoGa3 (P4_2/mnm)", "note": "The mean Hall coefficient's sign depends on the scattering: r²SCAN's for equal paths is the opposite of that for equal times, and so may be wrong. In r²SCAN its bands' parts of the mean Hall coefficient for equal paths nearly cancel, so unequal scattering could change even its sign.", "r²SCAN": 0.334, "PBEsol": 0.333, "LAK": 0.738, "HSE06": 2.66, "r²SCAN with spin–orbit coupling": 0.289}, {"member": "RhGa3 (P4_2/mnm)", "note": "For a field along at least one axis, the Hall coefficient's sign depends on the scattering. In r²SCAN its bands' parts of the mean Hall coefficient for equal paths nearly cancel, so unequal scattering could change even its sign.", "r²SCAN": -3.37, "PBEsol": -2.22, "LAK": -5.41, "HSE06": -3.36, "r²SCAN with spin–orbit coupling": -3.78}, {"member": "ReGa3 (P4_2/mnm)", "note": "In HSE06 the program warned of a possible lower state, with a gap or unpaired spins, though true metals can get that warning too. None was searched for. In r²SCAN its bands' parts of the mean Hall coefficient for equal paths nearly cancel, so unequal scattering could change even its sign.", "r²SCAN": -3.31, "PBEsol": -3.43, "LAK": -3.42, "HSE06": -5.15, "r²SCAN with spin–orbit coupling": -4.98}], "agreement": {"margin": 0.05, "all methods": {"on_each_member's_sign": {"agree": 3, "disagree": 0}, "on_each_pair's_order": {"agree": 2, "disagree": 1}}, "PBEsol against r²SCAN": {"on_each_member's_sign": {"agree": 3, "disagree": 0}, "on_each_pair's_order": {"agree": 2, "disagree": 1}, "mean_difference": 0.343, "mean_absolute_difference_as_percent_of_the_mean_size": 18.1, "mean_absolute_difference_in_changes_between_members_as_percent_of_their_mean_size": 34.3}, "LAK against r²SCAN": {"on_each_member's_sign": {"agree": 3, "disagree": 0}, "on_each_pair's_order": {"agree": 3, "disagree": 0}, "mean_difference": -0.582, "mean_absolute_difference_as_percent_of_the_mean_size": 36.4, "mean_absolute_difference_in_changes_between_members_as_percent_of_their_mean_size": 66.0}, "HSE06 against r²SCAN": {"on_each_member's_sign": {"agree": 3, "disagree": 0}, "on_each_pair's_order": {"agree": 2, "disagree": 1}, "mean_difference": 0.165, "mean_absolute_difference_as_percent_of_the_mean_size": 59.5, "mean_absolute_difference_in_changes_between_members_as_percent_of_their_mean_size": 112.5}, "r²SCAN with spin–orbit coupling against r²SCAN": {"on_each_member's_sign": {"agree": 3, "disagree": 0}, "on_each_pair's_order": {"agree": 2, "disagree": 1}, "mean_difference": -0.708, "mean_absolute_difference_as_percent_of_the_mean_size": 30.3, "mean_absolute_difference_in_changes_between_members_as_percent_of_their_mean_size": 43.9}}}, {"quantity": "the mean weak-field Hall coefficient at 295 K, for equal relaxation times, in 1e-10 m³/C", "methods_and_checks": ["Plane-wave PAW DFT, on perfect crystals at zero pressure, some of which may really be disordered, or stable only at another pressure or temperature. The main method is r²SCAN. Every method takes the main one's 0 K lattice. The transport is semiclassical, and the scattering isn't calculated: all states are assumed to have equal times. The mean is a third of the Hall tensor's trace, and is negative for electrons. Our Hall coefficients missed their lab check, which was fixed beforehand for equal paths. In 15 nonmagnetic compounds at room temperature, two of them silicides and none an aluminide, the main method's differed from the measured ones by a median 59%, with one sign wrong, and 5 of 14 elements' signs were wrong too. For equal times the compounds' differed by 57%, with no sign wrong. With the phonons' own scattering they differed by 39%, with no sign wrong, in the 14 that gave a value. Most of the measurements are of films or were read off figures, and three doubtful ones were left out. Other studies of three of our worst misses, which we looked for only afterwards, differ from those used by up to tenfold and lie nearer to ours, so these figures may overstate our errors up to twofold."], "members": [{"member": "CoGa3 (P4_2/mnm)", "note": "The mean Hall coefficient's sign depends on the scattering: r²SCAN's for equal paths is the opposite of that for equal times, and so may be wrong. In r²SCAN its bands' parts of the mean Hall coefficient for equal paths nearly cancel, so unequal scattering could change even its sign.", "r²SCAN": -3.6, "PBEsol": -3.6, "LAK": -3.1, "HSE06": -0.993, "r²SCAN with spin–orbit coupling": -3.81}, {"member": "RhGa3 (P4_2/mnm)", "note": "For a field along at least one axis, the Hall coefficient's sign depends on the scattering. In r²SCAN its bands' parts of the mean Hall coefficient for equal paths nearly cancel, so unequal scattering could change even its sign.", "r²SCAN": -13.5, "PBEsol": -13.5, "LAK": -11.2, "HSE06": -12.3, "r²SCAN with spin–orbit coupling": -13.2}, {"member": "ReGa3 (P4_2/mnm)", "note": "In HSE06 the program warned of a possible lower state, with a gap or unpaired spins, though true metals can get that warning too. None was searched for. In r²SCAN its bands' parts of the mean Hall coefficient for equal paths nearly cancel, so unequal scattering could change even its sign.", "r²SCAN": -5.22, "PBEsol": -1.9, "LAK": -6.91, "HSE06": -7.58, "r²SCAN with spin–orbit coupling": -6.22}], "agreement": {"margin": 0.05, "all methods": {"on_each_member's_sign": {"agree": 3, "disagree": 0}, "on_each_pair's_order": {"agree": 2, "disagree": 1}}, "PBEsol against r²SCAN": {"on_each_member's_sign": {"agree": 3, "disagree": 0}, "on_each_pair's_order": {"agree": 2, "disagree": 1}, "mean_difference": 1.11, "mean_absolute_difference_as_percent_of_the_mean_size": 14.9, "mean_absolute_difference_in_changes_between_members_as_percent_of_their_mean_size": 33.5}, "LAK against r²SCAN": {"on_each_member's_sign": {"agree": 3, "disagree": 0}, "on_each_pair's_order": {"agree": 3, "disagree": 0}, "mean_difference": 0.37, "mean_absolute_difference_as_percent_of_the_mean_size": 20.1, "mean_absolute_difference_in_changes_between_members_as_percent_of_their_mean_size": 40.3}, "HSE06 against r²SCAN": {"on_each_member's_sign": {"agree": 3, "disagree": 0}, "on_each_pair's_order": {"agree": 3, "disagree": 0}, "mean_difference": 0.482, "mean_absolute_difference_as_percent_of_the_mean_size": 27.6, "mean_absolute_difference_in_changes_between_members_as_percent_of_their_mean_size": 50.2}, "r²SCAN with spin–orbit coupling against r²SCAN": {"on_each_member's_sign": {"agree": 3, "disagree": 0}, "on_each_pair's_order": {"agree": 3, "disagree": 0}, "mean_difference": -0.303, "mean_absolute_difference_as_percent_of_the_mean_size": 6.8, "mean_absolute_difference_in_changes_between_members_as_percent_of_their_mean_size": 13.1}}}, {"quantity": "the transverse magnetoresistance at 295 K, in 10 T and for a path of 10 nm, in %", "methods_and_checks": ["Plane-wave PAW DFT, on perfect crystals at zero pressure, some of which may really be disordered, or stable only at another pressure or temperature. The main method is r²SCAN. Every method takes the main one's 0 K lattice. The transport is semiclassical, and the scattering isn't calculated: all states are assumed to have equal paths. It's a mean over three axes at right angles, and has no lab check."], "members": [{"member": "CoGa3 (P4_2/mnm)", "r²SCAN": 2.3, "PBEsol": 2.3, "LAK": 2.4, "HSE06": 2.4, "r²SCAN with spin–orbit coupling": 2.5}, {"member": "RhGa3 (P4_2/mnm)", "r²SCAN": 2.4, "PBEsol": 2.3, "LAK": 2.2, "HSE06": 2.4, "r²SCAN with spin–orbit coupling": 2.6}, {"member": "ReGa3 (P4_2/mnm)", "note": "In HSE06 the program warned of a possible lower state, with a gap or unpaired spins, though true metals can get that warning too. None was searched for.", "r²SCAN": 2.1, "PBEsol": 2.4, "LAK": 1.7, "HSE06": 1.8, "r²SCAN with spin–orbit coupling": 2.0}], "agreement": {"margin": 0.01, "all methods": {"on_each_member's_sign": {"agree": 3, "disagree": 0}, "on_each_pair's_order": {"agree": 0, "disagree": 3}}, "PBEsol against r²SCAN": {"on_each_member's_sign": {"agree": 3, "disagree": 0}, "on_each_pair's_order": {"agree": 0, "disagree": 2, "too_close_to_tell": 1}, "mean_difference": 0.0667, "mean_absolute_difference_as_percent_of_the_mean_size": 5.9, "mean_absolute_difference_in_changes_between_members_as_percent_of_their_mean_size": 133.3}, "LAK against r²SCAN": {"on_each_member's_sign": {"agree": 3, "disagree": 0}, "on_each_pair's_order": {"agree": 2, "disagree": 1}, "mean_difference": -0.167, "mean_absolute_difference_as_percent_of_the_mean_size": 10.3, "mean_absolute_difference_in_changes_between_members_as_percent_of_their_mean_size": 166.7}, "HSE06 against r²SCAN": {"on_each_member's_sign": {"agree": 3, "disagree": 0}, "on_each_pair's_order": {"agree": 2, "disagree": 0, "too_close_to_tell": 1}, "mean_difference": -0.0667, "mean_absolute_difference_as_percent_of_the_mean_size": 5.9, "mean_absolute_difference_in_changes_between_members_as_percent_of_their_mean_size": 133.3}, "r²SCAN with spin–orbit coupling against r²SCAN": {"on_each_member's_sign": {"agree": 3, "disagree": 0}, "on_each_pair's_order": {"agree": 3, "disagree": 0}, "mean_difference": 0.1, "mean_absolute_difference_as_percent_of_the_mean_size": 7.4, "mean_absolute_difference_in_changes_between_members_as_percent_of_their_mean_size": 100.0}}}]}